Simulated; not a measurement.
{"formula": "PrCuPb", "space_group": "P6_3/mmc", "property": "plasma frequency and Fermi velocity", "method": {"name": "r²SCAN", "program": "Our DFT code and BoltzTraP2 26.3.1", "known_error": "In our tests on 28 metals, its plasma frequencies missed the measured ones by 13% in the median and were mostly too high, most of all in the magnets Fe and FeSn, at 1.7 and 2.6 times the measured."}, "notes": ["BoltzTraP2 interpolated the bands from 308 irreducible k-points. The sums over the Fermi surface are at 300 K, without spin–orbit coupling. The plasma frequency is Drude's, unscreened. All electrons are taken to have one mean free path λ, which isn't calculated. Correlations that make electrons heavier are left out.", "The remaining notes are on the crystal's structure and ground state.", "A real form can lie above another if it is made at high pressure or temperature. DFT can also misrank two forms, as r²SCAN puts rutile above anatase, and hcp Co above bcc.", "Pr is calculated as trivalent, with its 4f electrons held in the core, so their moment and levels are left out. Its PAW file is pslibrary's, regenerated with an added f projector that was set by agreement with VASP.", "The ground state's values with spin–orbit coupling are our DFT code's without it, plus the changes that VASP finds in r²SCAN, since our DFT code can't add it with our PAW files that hold 4f electrons in the core."], "structure": {"cell": {"a": 4.617, "c": 8.095}, "sites": [["Pr", "2a", 0, 0, 0], ["Cu", "2c", "1/3", "2/3", 0.25], ["Pb", "2d", "1/3", "2/3", 0.75]], "relaxed_in": "r²SCAN", "starting_structure": "a calculated one from the Materials Project"}, "values": {"plasma_frequency_eV": 2.58, "rms_fermi_velocity_1e5_m_per_s": 5.15, "resistivity_times_mean_free_path_1e-16_ohm_m2": 41.5, "lowest_plasma_frequency_eV": 1.79, "highest_plasma_frequency_eV": 2.89, "resistivity_times_mean_free_path_along_best_axis_1e-16_ohm_m2": 35.2, "resistivity_times_mean_free_path_along_worst_axis_1e-16_ohm_m2": 64.8}, "ground_state": {"method": "r²SCAN", "program": "our DFT code", "energy_above_hull_meV_per_atom": 46, "magnetic_order_without_4f_moments": "none"}, "notes_on_the_results": {"notes": ["The plasma frequency is 2.89 eV in the ab plane and 1.79 along c, with a root mean square of 2.58. On their own k-mesh, these sums have 0.24 states per eV and atom at the Fermi level.", "The resistivity times λ is 35.2 × 10⁻¹⁶ Ω m² in the ab plane and 64.8 along c, with a harmonic mean of 41.5.", "The remaining notes are on the crystal's structure and ground state.", "The crystal lies 46 meV per atom above another structure of this formula, one from Alexandria in space group F-43m."]}, "run_times": {"this_property": ["Our DFT code, r²SCAN single point with band energies, 2 runs (6 atoms, 405 k-points): 12 s (bands at 56 k-points) and 15 s (bands at 120 k-points) on 4 vCPUs (AMD EPYC).", "Our DFT code, r²SCAN single point with band energies, 3 runs (6 atoms, 405 k-points): from 8 s (bands at 308 k-points) to 12 s (bands at 320 k-points) on 16 vCPUs (AMD EPYC), summing to 31 s.", "BoltzTraP2, band interpolation and Boltzmann transport, 3 runs (6 atoms, 6 bands): from 4 s (120 irreducible k-points) to 6 s (308 irreducible k-points) on 4 vCPUs (AMD EPYC), summing to 15 s.", "Together these used 11 vCPU-minutes."]}}